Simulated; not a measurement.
{"formula": "In(NH3)(NH2)F2", "space_group": "P2_1/c", "property": "Bader charges", "method": {"name": "r²SCAN+rVV10, with Bader's analysis of the density", "program": "our DFT code", "known_error": "In our tests on over 100 crystals, our DFT code's and VASP's mean charges of an element differed by 0.01 e in the median, and by about 0.3 e at most, in perchlorates, where our DFT code's match a calculation with all the electrons."}, "notes": ["Sites are numbered by element in the order of the structure's list, and are given only where an element's atoms differ by 0.05 e or more.", "A Bader charge is not an oxidation state: in a salt it's usually smaller, and in an alloy it also counts how the atoms share the space.", "Our own script averages the atoms' charges, and gives any maximum of the density on a bond between two like atoms of a non-metal or metalloid to those atoms.", "The remaining notes are on the crystal's structure and ground state.", "The gap in r²SCAN+rVV10 is typically 20 to 30% too narrow, by our tests."], "values": {"mean_charges_e": {"In": 1.95, "N": -1.29, "H": 0.45, "F": -0.8}, "charges_of_unlike_sites_e": {"N1": -1.34, "N2": -1.23}, "mean_basin_volumes_Å3": {"In": 12.4, "N": 15.5, "H": 3.0, "F": 14.6}}, "structure": {"cell": {"a": 7.685, "b": 5.384, "c": 10.854, "beta": 128.69}, "sites": [["In", "4e", 0.2159, 0.0711, 0.3556], ["N", "4e", 0.0192, 0.1413, 0.858], ["N", "4e", 0.3587, 0.1737, 0.7765], ["H", "4e", 0.0604, 0.7175, 0.6029], ["H", "4e", 0.1219, 0.0071, 0.9385], ["H", "4e", 0.2662, 0.1343, 0.6594], ["H", "4e", 0.3954, 0.006, 0.8325], ["H", "4e", 0.4917, 0.754, 0.1843], ["F", "4e", 0.1848, 0.6546, 0.0005], ["F", "4e", 0.4753, 0.6916, 0.9145]], "relaxed_in": "r²SCAN+rVV10", "starting_structure": "a calculated one from the Materials Project"}, "ground_state": {"method": "r²SCAN+rVV10", "program": "our DFT code", "energy_above_hull_meV_per_atom": 0, "magnetic_order": "none"}, "run_times": {"this_property": ["Our DFT code, r²SCAN+rVV10 single point with Bader charges (40 atoms, 120 k-points): 18 s on 16 vCPUs (AMD EPYC)."]}}